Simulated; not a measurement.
{"step": "H in a bond of the channel → H on the interface's O, in a cell of charge +1", "site": "one of the stack's own O atoms", "place": "1.2 Å into the amorphous SiO₂ from interface 2, 4H-SiC(1-100) under SiO₂", "stack": "SiO₂ on 4H-SiC(1-100)", "series": ["a proton that crosses the interface in a stack of SiO₂ on 4H-SiC(1-100)"], "model": "The clean cell has 265 atoms and is 12.3 × 10.1 Å in the plane. It repeats 13 Å of 4H-SiC and 12 Å of amorphous SiO₂, with no vacuum. In the plane the 4H-SiC has r²SCAN's lattice constant (a = 3.078 Å). The film is one small, fully bonded network of about 2.2 g/cm³, which stands in for the glass. Interface 1 has seven Si–O, four C–Si and three C–O bonds to the film. Interface 2 has seven Si–O, five C–Si and two C–O bonds to the film. The cell is one of 48 networks that were annealed by switching bonds under a model of springs, with four H atoms on chosen sorts of site. The learned potential PET-MAD relaxed the lowest, and r²SCAN chose among eight for a low energy, a clean gap, a small field in the channel and a usual density. The cell was aged until 47 anneals and pushes with PET-MAD proposed nothing that r²SCAN put 0.01 eV lower. r²SCAN then relaxed its atoms and its period. A real interface has many local structures, and this is only one.", "method": "Plane-wave PAW DFT in our DFT code, with waves that fade out about a cutoff of 510 eV and end at 561, the one k-point (¼, ¼, ¼) and 0.01 eV of Gaussian smearing. A model of springs sketched routes for this step, with its possible partners and the sides from which they meet. A learned potential followed those, and proposed 2 routes. The meta-GGA r²SCAN took a single point at each one's top, and relaxed the ends of each, with all atoms free in a fixed lattice. It ran a climbing-image nudged elastic band of five inner images on 1 of them. The screened hybrid HSE06 then relaxed that route's ends and band again. The values in the double range-separated hybrid HISS are single points on HSE06's structures. A charge's periodic images are removed by this study's own solution of Komsa and Pasquarello's model for layered dielectrics. A band edge is the bulk's in the same functional, lined up by the potential in its layer. Every functional's start, top and end were solved with a search for lower electronic states. This is one step at one site of one model, and another mechanism can be lower. The energies have no vibrations, tunnelling or temperature.", "known_errors": "Against 10 measured activation energies of H₂'s reaction with dangling bonds and of the H's loss, with zero-point terms, HSE06 was 0.35 eV off on average (16% of their size). That missed our marks, but beat predicting no change between like cases. The others' mean misses were: HISS 0.36 eV (17%), r²SCAN 0.39 eV (18%). At the Si and Ge of a channel, its barriers counted from H₂ in the gas were on average 0.33 eV too low (21%), and its energies to free an H atom 0.48 eV too high (18%). Some of the measured barriers count from H₂ dissolved in the oxide, which could move that first error by 0.1 eV (6%) either way. Those are all in Si, SiGe, SiC or SiO₂, and no other material's, passivant's or step's energy was checked. In 162 cases drawn at random, a wider search from another seed found a top over 0.1 eV lower in r²SCAN for 11, by up to 1.05 eV (65% of its barrier). In 124 cases, VASP's r²SCAN barrier on the same structures differed by 0.01 eV on average (0.9%).", "notes": ["In HSE06 and r²SCAN H266 starts on C24 alone, and not midway in a bond."], "conventions": "The reaction energy is the end's less the start's. Each is this route's own local minimum, with the reactants or the products side by side, and their lowest form can lie well under it. Atoms keep their numbers in the clean stack, but for added ones and the site's own H, which follow those, and z runs across the layers. Each near atom is given in one periodic image, so a bond may cross the cell's edge. An IAO charge is an atom's charge in our DFT code's intrinsic atomic orbitals. This thin cell's gap is wider than the bulk's, so it can hold a carrier on atoms that it would leave in a thick layer.", "bonds_in_HSE06": {"broken": ["C24–H266"], "formed": ["O256–H266"]}, "barrier_eV": {"HSE06": 0.84, "HISS": 0.95, "r²SCAN": 0.87}, "reverse_barrier_eV": {"HSE06": 1.99, "HISS": 2.15, "r²SCAN": 1.95}, "reaction_energy_eV": {"HSE06": -1.15, "HISS": -1.2, "r²SCAN": -1.08}, "agreement_of_the_functionals": {"spread_of_the_barrier": "0.11 eV, or 13% of HSE06's barrier", "all_give_the_reaction_energy_one_sign": true}, "paths": {"HSE06": {"distance_along_it_angstrom": [0.0, 0.73, 1.37, 1.96, 2.69, 3.25, 3.94], "uncorrected_energy_eV": [0.0, 0.09, 0.83, 0.02, -0.96, -1.06, -1.18], "lengths_angstrom": {"Si23–C24": [2.09, 2.04, 1.94, 1.93, 1.9, 1.9, 1.9], "Si23–H266": [1.84, 1.92, 2.3, 2.54, 2.94, 3.37, 3.84], "C24–H266": [1.12, 1.11, 1.43, 2.08, 2.73, 3.09, 3.41], "O256–H266": [2.4, 2.0, 1.27, 0.99, 1.04, 1.0, 1.01]}}, "r²SCAN": {"distance_along_it_angstrom": [0.0, 0.69, 1.36, 2.01, 2.77, 3.31, 3.92], "uncorrected_energy_eV": [0.0, 0.08, 0.86, -0.04, -0.98, -1.0, -1.1], "lengths_angstrom": {"Si23–C24": [2.08, 2.04, 1.94, 1.93, 1.9, 1.9, 1.9], "Si23–H266": [1.85, 1.91, 2.31, 2.59, 3.03, 3.45, 3.85], "C24–H266": [1.12, 1.11, 1.46, 2.17, 2.84, 3.14, 3.42], "O256–H266": [2.39, 2.03, 1.27, 0.99, 1.07, 1.0, 1.02]}}}, "hydrogen's_vibrations_in_r²SCAN": {"moving_atoms_with_all_others_held": ["H266"], "harmonic_modes_per_cm": {"start": [493, 1348, 2648], "top": ["1355i", 973, 1722], "end": [836, 1224, 2691]}, "zero_point_energy_to_add_eV": {"barrier": {"H": -0.111, "D": -0.079}, "reverse_barrier": {"H": -0.127, "D": -0.09}, "reaction_energy": {"H": 0.016, "D": 0.011}}}, "rates": {"about": "Estimates as (kT/h) exp(−barrier/kT), with any zero-point term above, and with no entropy or tunnelling. They are for atoms that already lie as at that end, so the supply of a reactant isn't in them. A barrier under 0.15 eV has none, nor has a path with no top between its ends, or an end that is held or that lies over a dip. The isotope ratio is from the harmonic partition functions of the modes above. An error of 0.1 eV is a factor of 18 at 125 °C, and of 6 at 400 °C.", "forward at 125 °C": {"log10_per_second": {"HSE06": 3.7, "HISS": 2.3, "r²SCAN": 3.3}, "spread_in_decades": 1.4, "rate_over_that_with_D_for_every_moving_H": 2.9}, "forward at 400 °C": {"log10_per_second": {"HSE06": 7.7, "HISS": 6.9, "r²SCAN": 7.5}, "spread_in_decades": 0.8, "rate_over_that_with_D_for_every_moving_H": 2.0}, "reverse at 125 °C": {"log10_per_second": {"HSE06": -10.7, "HISS": -12.7, "r²SCAN": -10.2}, "spread_in_decades": 2.5, "rate_over_that_with_D_for_every_moving_H": 3.1}, "reverse at 400 °C": {"log10_per_second": {"HSE06": -0.8, "HISS": -2.0, "r²SCAN": -0.5}, "spread_in_decades": 1.5, "rate_over_that_with_D_for_every_moving_H": 2.1}}, "electrons_in_HSE06": {"gap of 4H-SiC, eV": 3.13, "start": {"iao_charges": {"H266": 0.22, "Si23": 1.08, "C24": -1.01, "O256": -0.88}}, "top": {"iao_charges": {"H266": 0.35, "Si23": 1.04, "C24": -1.11, "O256": -0.8}}, "end": {"iao_charges": {"H266": 0.41, "Si23": 1.04, "C24": -1.11, "O256": -0.73}}}, "ends_in_HSE06": {"start": [{"atom": "H266", "bonds_angstrom": {"C24": 1.118}}, {"atom": "Si23", "bonds_angstrom": {"C40": 1.8, "C8": 1.861, "C6": 1.874}, "bond_angles_degrees": [106.7, 112.8, 117.3]}, {"atom": "C24", "bonds_angstrom": {"H266": 1.118, "Si29": 1.918, "Si30": 1.934}, "bond_angles_degrees": [109.1, 120.1, 130.8]}, {"atom": "O256", "bonds_angstrom": {"Si193": 1.603, "Si187": 1.658}, "bond_angles_degrees": [129.8]}], "end": [{"atom": "H266", "bonds_angstrom": {"O256": 1.011}}, {"atom": "Si23", "bonds_angstrom": {"C40": 1.851, "C8": 1.879, "C6": 1.887, "C24": 1.905}, "bond_angles_degrees": [104.7, 106.6, 109.6, 111.2, 112.0, 112.5]}, {"atom": "C24", "bonds_angstrom": {"Si193": 1.839, "Si30": 1.892, "Si29": 1.899, "Si23": 1.905}, "bond_angles_degrees": [103.0, 108.2, 108.3, 108.4, 108.9, 119.7]}, {"atom": "O256", "bonds_angstrom": {"H266": 1.011, "Si193": 1.734, "Si187": 1.782}, "bond_angles_degrees": [114.0, 117.6, 122.0]}]}, "near_atoms_in_HSE06_angstrom": {"start": {"H266": [-1.08, -0.36, 0.16], "O256": [0.46, 0.85, -1.24], "C24": [-0.97, 0.25, 1.09], "Si193": [-0.95, 1.31, -0.64], "Si187": [1.97, 0.94, -0.57], "Si23": [-0.92, -1.83, 1.25], "Si30": [0.62, 0.83, 2.04], "O252": [0.6, -2.03, -1.03], "C12": [2.1, 0.21, 1.14], "C8": [0.61, -2.39, 0.36], "O248": [-2.38, 0.89, -1.28], "O224": [-0.94, 2.88, -0.33], "O234": [-2.01, -1.87, -1.14], "Si168": [-0.66, -2.26, -2.03], "Si29": [-2.52, 0.85, 2.04], "O204": [3.04, 0.11, -1.45], "O265": [2.2, 2.55, -0.35], "C6": [-2.38, -2.35, 0.2], "O262": [-0.35, -1.17, -3.13], "C40": [-0.94, -2.33, 2.98], "Si55": [0.62, -1.69, 3.83], "O245": [1.49, 0.55, -4.07], "Si183": [0.63, -0.79, -4.37], "Si50": [-2.5, -1.69, 3.8], "Si38": [-0.97, -4.23, 2.92]}, "top, those over 0.1 Å from the start": {"H266": [0.0, 0.0, 0.0], "O256": [0.4, 0.63, -1.03], "Si193": [-1.1, 1.23, -0.55], "Si23": [-0.95, -1.73, 1.18]}, "end, those over 0.1 Å from the start": {"H266": [0.34, 0.03, -2.0], "O256": [0.43, 0.74, -1.28], "Si193": [-1.05, 1.11, -0.46], "Si23": [-0.94, -1.68, 1.19], "O248": [-2.41, 0.8, -1.25], "O224": [-0.89, 2.7, -0.29], "O262": [-0.22, -1.06, -3.02]}}, "run_times": ["r²SCAN relaxation in our DFT code (265 atoms): 40 s on 16 vCPUs (AMD EPYC).", "r²SCAN single point with a search for lower states in our DFT code (265 atoms): 95 s on 16 vCPUs (AMD EPYC).", "sketches of the reaction's routes from a model of springs: 3 s on 2 vCPUs (AMD EPYC).", "searches for saddles and their ends with a learned potential, and not DFT (266 atoms): 30 s on one shared H100.", "r²SCAN single point in our DFT code, 2 runs (266 atoms): 30 to 44 s each on 16 vCPUs (AMD EPYC, Intel Xeon).", "r²SCAN relaxation of a reaction's end in our DFT code, 4 runs (266 atoms): 54 to 122 s each on 16 vCPUs (AMD EPYC, Intel Xeon, Intel Xeon 6975P-C).", "r²SCAN elastic band in our DFT code (266 atoms): 29 s on one H100.", "r²SCAN single point with a search for lower states in our DFT code, 3 runs (266 atoms): 11 s each on one H100.", "HSE06 relaxation in our DFT code (265 atoms): 244 s on 16 vCPUs (AMD EPYC).", "HSE06 single point with a search for lower states in our DFT code (265 atoms): 29 s on one H200.", "HSE06 relaxation of a reaction's end in our DFT code, 2 runs (266 atoms): 13 s each on one H100.", "HSE06 elastic band in our DFT code (266 atoms): 71 s on one H100.", "HSE06 single point with a search for lower states in our DFT code, 3 runs (266 atoms): 28 to 35 s each on one H100.", "HISS single point with a search for lower states in our DFT code, 4 runs (265 to 266 atoms): 43 to 60 s each on one H100.", "r²SCAN displacements of hydrogen in our DFT code, 3 runs (266 atoms): 171 to 206 s each on 16 vCPUs (AMD EPYC 9755, Intel Xeon 6975P-C)."]}